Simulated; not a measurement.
{"formula": "ZrF4", "space_group": "P2_1/c", "property": "point defect", "of": {"defect": "Nb on Zr's site"}, "method": {"name": "r²SCAN supercell at one k-point, searched from several starting structures in PBEsol, relaxed in VASP, given its energies by single points in our DFT code, corrected for its size, and set against HSE06's band edges", "program": "VASP 6.6.1 for the supercells' structures, with our DFT code for their energies, our DFT code for the band edges and the permittivity, our DFT code for the search for higher spins, and pydefect 0.10.1 for the correction", "known_error": "Twenty donors' levels were 0.15 eV from measured ones on average, but the seven deeper than 0.1 eV were 0.4 off and the worst 1.4; formation energies were 0.5 eV off for Schottky and Frenkel pairs, nearly all in halides, and a like calculation of neutral oxygen vacancies was 0.8 eV off. All those tests but the oxygen vacancies' had VASP's energies for the supercells, and not our DFT code's. For those energies the cells weren't relaxed again in our DFT code, which would usually change the energies only slightly. A capture's relaxation and emission peak are more sensitive to that."}, "notes": ["Charges from +1 to −1 were calculated, in a supercell of 80 atoms whose images lie 10.1 Å apart. There, at one mean-value k-point, away from Γ, VASP relaxed ten defect structures with PBEsol, and then, with r²SCAN, the best at each charge that the defect held. A relaxation stops, often at its first step in the second functional, once it is predicted to gain under 4 meV more in the first or 8 meV in the second, and that gain is counted. One that runs out of steps may have up to 50 meV left. The size correction (after Kumagai and Oba) uses a static permittivity of 8.7 to 12.4 by axis.", "Where Nb has a partly filled d or f shell, its levels are less sure, since r²SCAN misplaces such a shell.", "The remaining notes are on the crystal's structure and ground state.", "The measured crystal that matches it was made under high pressure, and may be only metastable at normal pressure.", "The gap of a halide in r²SCAN is typically 25 to 35% too narrow, by our tests."], "caution": "Some of these results are doubtful; see the notes after them.", "structure": {"cell": {"a": 5.589, "b": 5.602, "c": 7.98, "beta": 105.91}, "sites": [["Zr", "4e", 0.2117, 0.1666, 0.1698], ["F", "4e", 0.0053, 0.0399, 0.7086], ["F", "4e", 0.1414, 0.6578, 0.5213], ["F", "4e", 0.3131, 0.2405, 0.4522], ["F", "4e", 0.4827, 0.0423, 0.7348]], "relaxed_in": "r²SCAN", "starting_structure": "a measured one from the Crystallography Open Database"}, "values": {"host_band_gap_eV": 7.84, "stable_charges": [1, 0, -1], "transition_levels": [{"charges": "+1/0", "above_valence_band_eV": 5.41, "below_conduction_band_eV": 2.43}, {"charges": "0/-1", "above_valence_band_eV": 7.05, "below_conduction_band_eV": 0.79}], "formation_energy_with_fermi_level_at_valence_band_top_eV": {"+1": -5.28, "0": 0.13, "-1": 7.18}, "formation_energy_with_fermi_level_in_mid_gap_eV": -1.36, "growth_for_these_energies": {"favours_the_defect": "most", "chemical_potentials_from_elements_at_0_K_eV": {"Nb": -1.12, "Zr": -5.09}, "in_equilibrium_with": ["solid NbF₅ from the Materials Project", "solid Nb₂F₅ from the Materials Project"]}, "unpaired_electrons": {"+1": 0, "0": 1, "-1": 2}, "capture_of_a_carrier": {"charge_before": 0, "captures": "hole", "zero_phonon_line_eV": 5.41, "relaxation_energy_eV": 1.33, "mean_phonon_energy_meV": 70, "huang_rhys_factor": 19.0, "classical_barrier_to_nonradiative_capture_eV": 3.11, "emission_peak_if_radiative_eV": 4.07, "emission_width_at_300_K_eV": 0.77}}, "ground_state": {"method": "r²SCAN", "program": "our DFT code", "energy_above_hull_meV_per_atom": 0, "magnetic_order": "none"}, "notes_on_the_results": {"notes": ["Aligned by the mean electrostatic potential, HSE06's valence-band top lies 1.06 eV below r²SCAN's, and its conduction-band bottom 0.49 eV above r²SCAN's, whose gap is 6.29 eV with the supercell's settings. Unless it is said below, a deep level stays put while those edges move, so its depth changes by that edge's shift.", "The formation energies and levels are from single points in our DFT code with r²SCAN, at the same k-point, on the structures that VASP relaxed: the perfect cell's and the defect's at charges of +1, 0 and −1. The elements' energies are our DFT code's too, as the chemical potentials are. The structures, the spins, the orbitals that decide which states count and the relaxation that follows a capture are VASP's. So are r²SCAN's own gap and band edges above, and the energy by which the perfect crystal traps a carrier, which therefore compares only roughly with the energies here.", "At a charge of +1, it has 8 F at 1.94 to 2.12 Å, where Zr had 8 F at 2.04 to 2.21 Å. At a charge of 0, with one unpaired electron and 92% of the atoms' spin on one Nb, it has 8 F at 2.05 to 2.15 Å, where Zr had 8 F at 2.04 to 2.21 Å. At a charge of −1, with two unpaired electrons and 92% of the atoms' spin on one Nb, it has 7 F at 2.12 to 2.26 Å, where Zr had 8 F at 2.04 to 2.21 Å (of which 1 F is now 2.61 Å away).", "Where a closed shell's last filled and first empty orbitals lay close in energy and were at least partly localised, our DFT code relaxed it in r²SCAN both without spin and as a triplet. For the charge of −1, where they lay 0.27 eV apart, the triplet was then relaxed in VASP too, and there it lies 0.64 eV lower than the closed shell, and so takes its place. No state with opposed spins and no net moment was sought.", "At a charge of 0 the defect can capture a hole from the valence-band top, which frees 5.41 eV. The atoms then move, by 1.7 amu^½ Å in mass-weighted distance, and give 1.33 eV to phonons, so the emission peaks at 4.07 eV. Of that relaxation, 0.56 eV is the correction for the cell's size, mostly for the ions' polarisation beyond it. The motion and its forces are only those within the cell. By the forces that set off that motion, the phonons' mean energy is 70 meV, and so the Huang–Rhys factor is 19. That makes the band 0.72 eV wide at half its height in the cold, and 0.77 eV at 300 K. The two states' parabolas cross 3.1 eV up, which is the classical barrier to capture without light. Any error in HSE06's gap passes into these energies. Stiff modes rule the phonons' mean energy, so the Huang–Rhys factor is a lower bound. This isn't the light of a transition within Nb's own d or f shells, which wasn't calculated. The hole is taken from its band's edge, though by this method it first traps itself in this crystal, by 2.01 eV, which would lower the zero-phonon line by as much. In our tests in GaN, this method's emission peaks were 0.15 to 0.9 eV too low.", "F₂ is taken as no richer than at 1000 K and 1 bar, and all else is at 0 K. With the Fermi level less than 5.28 eV above the valence-band top, or less than 0.66 eV below the conduction-band bottom, its energy is below zero, so it would form until it had pushed the Fermi level back.", "By this method, the last electron at a charge of −1 is bound hardly more deeply, if at all, than one that traps itself in the perfect crystal, which gains 0.88 eV with its self-interaction avoided. So it may belong or pass to the host, and that charge may not be stable. Each charge's spin was chosen at a k-point that splits degenerate levels, and in PBEsol unless another came close there or a triplet was run as above, so a higher one may be the true one. Only the nearest neighbours are listed, so longer bonds may be left out. HSE06 often makes so wide a gap too narrow, by a few tenths of an eV or, in the widest, by over 2 eV, so levels may lie further from one edge or both than is given, and one just inside the true gap may be missed. The edges' error also passes into the formation energies of charged states, and of those with a shallow or localised carrier."]}, "run_times": {"this_property": ["Our DFT code, r²SCAN single point, 5 runs: from 8 s (20 atoms, 40 k-points) to 3.1 min (80 atoms, 1 k-point, spin-polarised, charged cell) on 4 vCPUs, summing to 6.9 min.", "Our DFT code, HSE06 single point with band energies (20 atoms, 24 k-points, bands at 4 k-points): 82 s on 16 vCPUs (AMD EPYC).", "Our DFT code, r²SCAN single point with band energies (20 atoms, 90 k-points, bands at 4 k-points): 16 s on 4 vCPUs (AMD EPYC).", "Our DFT code, r²SCAN DFPT Γ-point phonons, permittivity and Born charges with their ground state (20 atoms, 40 k-points, further k-points of its own for the field's response): 41 s on 16 vCPUs (AMD EPYC).", "pydefect, finite-size charge corrections, 14 runs: 2 to 3 s each on 4 vCPUs (AMD EPYC), summing to 33 s.", "Our DFT code, r²SCAN relaxation of a supercell's atoms, to compare its spins, 2 runs (80 atoms, 1 k-point): 3.8 min (3 steps) and 25 min (spin-polarised, 9 steps) on 4 vCPUs (Intel Xeon).", "Its runs, timed or not, include those on the perfect crystal, and any on an element, but not those behind its hull of competing phases."]}}